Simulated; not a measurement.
{"material": "NiGa on AlSb(001)", "family": "semiconductors under one contact", "design": {"semiconductor": "AlSb", "face": "(001)", "contact": "NiGa"}, "name": "NiGa on AlSb(001)", "semiconductor": "AlSb", "semiconductor_face": "(001)", "contact": "NiGa", "contact_structure": "CsCl type", "contact_space_group": "Pm-3m", "spin": "none, so any magnetic order is left out", "terminating_element": null, "segregated_element": null, "method": "Periodic cells of alternating semiconductor and contact, each with two interfaces and its own orientation of the contact, which takes the strain. The learned potential PET-MAD chose each cell's endings and arrangement. Our DFT code then relaxed all but the semiconductor's middle in r²SCAN (PAW, 480 eV). A barrier joins r²SCAN's Fermi level to the bulk's HSE06 band edges through the electrostatic potential in that middle, with spin–orbit coupling in the valence edge. It and the interface energy are means of the cell's two interfaces. The interface energy is against the bulk semiconductor and the strained contact, whose strain energy is the learned potential's, at the chemical potentials given, which are in the middle of any range that is left free, and against the pure element for any added atoms. That with no reservoir has each cell at the potentials that favour it least, of those that the two crystals allow. A relaxation has settled once its forces are under 0.12 eV/Å and the next step promises under 0.03 eV, or once they are under 0.35 eV/Å and two steps have gained under 0.03 eV.", "check_against_measurements": {"summary": "The calculated electron barriers were compared with 84 published values, for cleanly laid metals and a few silicides on 16 semiconductors, and their difference between two semiconductors under one contact was 0.42 eV off (root mean square), or 0.38 eV without two partly finished cases. Diamond, SiC, GaN and ZnO were then set aside, as their barriers had been 0.6 to 1.2 eV off in separate checks of changing the contact, and on the other eleven it was 0.30 eV off, against 0.58 eV for predicting none, with barriers that were 0.16 eV too low on average, and nearly 0.4 eV on ZnS, ZnTe and CdTe. The difference between two contacts on one III–V crystal was worse than predicting none, and so was that between two nitrides or other such compounds on Si or Ge. On Ge, counting a later comparison, six of the seven contacts that were calculated under 0.35 eV measure 0.49 to 0.60. The ordered alloys, InAs, GaSb, AlSb, AlP, BP, BAs, BeTe, CdSe, the polar faces of CdS, compound contacts on any of these but Si and Ge, hole barriers, interface energies and the effect of changing the face are unchecked.", "properties": {"electron barrier": {"bar": "missed, with an error in a change of 0.42 eV, against a bar of 0.40 and 1.50 for predicting no change, once two partly finished cases are counted", "least_change_taken_as_resolved": "0.45 eV"}}, "failed": {"a barrier's change between two contacts on one III–V crystal": "an error in a change of 0.22 eV, against a bar of 0.40 and 0.17 for predicting no change", "a barrier's change between two nitrides or other such compounds on Si or Ge": "an error in a change of 0.36 eV, against a bar of 0.40 and 0.26 for predicting no change"}}, "notes": ["every interface is clean and at 0 K; the search lets the outer 3 to 4 Å of each crystal mix, which for a reactive metal can take up most or all of the contact, as that may be only 11 Å thick", "the search is short and can miss the lowest arrangement, and the barriers have no image lowering or band bending", "the k-mesh is shifted to leave out the zone's centre, so states at a band's very edge aren't sampled; a negative barrier means that the Fermi level lies in the band, and its size is rough", "VASP supplied the band edges' small steps from the k-mesh to the true extrema, and the spin–orbit shift"], "electron_barrier_eV": 1.03, "hole_barrier_eV": 0.54, "hse06_band_gap_eV": 1.57, "interface_energy_J_per_m2": 0.73, "interface_energy_with_no_reservoir_J_per_m2": 1.1, "values_are": "means over the cells", "cells_without_a_result": 0, "barrier_standard_error_eV": 0.1, "barrier_standard_error_is": "from the 0.14 eV by which such a contact's cells usually scatter", "chemical_potentials_against_the_elements_eV": {"Al": -0.27, "Sb": -0.27, "Ni": -0.36, "Ga": -0.36}, "cells": [{"contact_face": "(100)", "contact_strains_percent": [-4.0, -4.0], "area_angstrom2": 38.2, "formula": "Al19Ga23Ni27Sb16", "electron_barrier_eV": 1.1, "hole_barrier_eV": 0.47, "interface_energy_J_per_m2": 0.69, "rough_electron_barriers_at_the_semiconductors_upper_and_lower_faces_from_the_field_in_its_middle_eV": [1.02, 1.17], "k_mesh": [4, 4, 1], "largest_force_eV_per_angstrom": 0.068, "relaxation_settled": true, "thickest_mixed_layer_angstrom": 1.4, "contact_atoms": 50, "contact_atoms_over_3.6_angstrom_from_the_semiconductors": 28, "structure_from_the_learned_potential": {"lattice_angstrom": [[4.37, 4.37, 0.0], [-4.37, 4.37, 0.0], [-2.687, 0.158, 40.639]], "species": ["Ga", "Ga", "Ga", "Ga", "Ga", "Ni", "Ni", "Ni", "Ni", "Ni", "Al", "Ga", "Ga", "Ga", "Al", "Ni", "Ni", "Sb", "Sb", "Al", "Al", "Sb", "Sb", "Al", "Al", "Sb", "Sb", "Al", "Al", "Sb", "Sb", "Al", "Al", "Sb", "Sb", "Al", "Al", "Sb", "Sb", "Al", "Al", "Sb", "Sb", "Al", "Al", "Sb", "Sb", "Ni", "Al", "Al", "Al", "Ni", "Ni", "Ni", "Ni", "Ga", "Ga", "Ga", "Ga", "Ga", "Ni", "Ni", "Ni", "Ni", "Ni", "Ga", "Ga", "Ga", "Ga", "Ga", "Ni", "Ni", "Ni", "Ni", "Ni", "Ga", "Ga", "Ga", "Ga", "Ga", "Ni", "Ni", "Ni", "Ni", "Ni"], "cartesian_positions_angstrom": [[-1.161, 6.915, -15.789], [1.432, 6.082, -15.788], [0.553, 3.407, -15.782], [-0.284, 0.831, -15.782], [-2.059, 4.309, -15.766], [2.319, 4.315, -14.35], [1.486, 1.688, -14.241], [-1.233, 2.567, -14.243], [-0.282, 5.169, -14.196], [0.568, 7.815, -14.166], [1.454, 6.002, -12.739], [-1.138, 6.968, -12.726], [0.497, 3.48, -12.714], [-0.248, 0.8, -12.703], [-2.055, 4.314, -12.643], [1.516, 1.928, -11.351], [-1.278, 2.352, -11.305], [2.151, 4.359, -10.192], [-2.158, 4.319, -9.909], [4.304, 4.361, -8.531], [0.068, 4.402, -8.471], [0.006, 2.179, -6.976], [-0.004, 6.579, -6.939], [-2.185, 2.185, -5.408], [2.185, 2.185, -5.408], [-2.185, 4.37, -3.863], [2.185, 4.37, -3.863], [0.0, 0.0, -2.318], [0.0, 4.37, -2.318], [0.0, 2.185, -0.772], [0.0, 6.555, -0.772], [2.185, 6.555, 0.772], [2.185, 2.185, 0.772], [-2.185, 4.37, 2.318], [2.185, 4.37, 2.318], [0.0, 0.0, 3.863], [0.0, 4.37, 3.863], [0.0, 2.185, 5.408], [0.0, 6.555, 5.408], [-2.176, 2.211, 6.989], [2.172, 2.153, 6.912], [2.266, 4.309, 8.432], [-2.119, 4.43, 8.57], [0.033, 8.664, 10.132], [0.211, 4.485, 10.148], [-1.164, 2.24, 11.065], [-0.958, 6.579, 11.889], [4.087, 4.616, 12.536], [1.398, 5.12, 12.572], [-2.401, 4.021, 12.892], [0.802, 2.317, 12.974], [-1.391, 2.021, 13.963], [0.378, 6.919, 14.033], [2.307, 3.644, 14.176], [-0.295, 4.368, 14.182], [4.122, 4.57, 15.36], [-1.32, 6.14, 15.55], [-2.142, 3.599, 15.606], [1.405, 5.373, 15.614], [0.516, 2.692, 15.651], [2.314, 3.614, 17.054], [0.473, 7.117, 17.075], [-3.027, 5.314, 17.156], [-1.231, 1.821, 17.169], [-0.37, 4.474, 17.15], [3.982, 4.441, 18.686], [-1.236, 6.239, 18.644], [-2.128, 3.572, 18.66], [1.379, 5.342, 18.651], [0.529, 2.737, 18.656], [2.246, 3.586, 20.256], [-2.982, 5.344, 20.162], [0.504, 7.08, 20.25], [-0.365, 4.473, 20.178], [-1.251, 1.847, 20.207], [4.014, 4.478, 21.749], [-1.25, 6.193, 21.768], [-2.102, 3.605, 21.758], [1.367, 5.336, 21.77], [0.495, 2.716, 21.762], [2.252, 3.595, 23.291], [-2.991, 5.333, 23.33], [0.502, 7.104, 23.283], [-0.372, 4.466, 23.36], [-1.24, 1.833, 23.291]]}, "structure_relaxed_in_r2scan": {"lattice_angstrom": [[4.37, 4.37, 0.0], [-4.37, 4.37, 0.0], [-2.694, 0.165, 40.638]], "species": ["Ga", "Ga", "Ga", "Ga", "Ga", "Ni", "Ni", "Ni", "Ni", "Ni", "Al", "Ga", "Ga", "Ga", "Al", "Ni", "Ni", "Sb", "Sb", "Al", "Al", "Sb", "Sb", "Al", "Al", "Sb", "Sb", "Al", "Al", "Sb", "Sb", "Al", "Al", "Sb", "Sb", "Al", "Al", "Sb", "Sb", "Al", "Al", "Sb", "Sb", "Al", "Al", "Sb", "Sb", "Ni", "Al", "Al", "Al", "Ni", "Ni", "Ni", "Ni", "Ga", "Ga", "Ga", "Ga", "Ga", "Ni", "Ni", "Ni", "Ni", "Ni", "Ga", "Ga", "Ga", "Ga", "Ga", "Ni", "Ni", "Ni", "Ni", "Ni", "Ga", "Ga", "Ga", "Ga", "Ga", "Ni", "Ni", "Ni", "Ni", "Ni"], "cartesian_positions_angstrom": [[-1.134, 6.908, -15.782], [1.421, 6.103, -15.779], [0.53, 3.409, -15.763], [-0.269, 0.825, -15.764], [-2.071, 4.301, -15.764], [2.325, 4.31, -14.341], [1.494, 1.691, -14.226], [-1.253, 2.57, -14.216], [-0.285, 5.163, -14.179], [0.571, 7.822, -14.107], [1.437, 6.001, -12.724], [-1.131, 6.964, -12.713], [0.5, 3.471, -12.7], [-0.255, 0.808, -12.68], [-2.046, 4.324, -12.622], [1.538, 1.94, -11.326], [-1.298, 2.343, -11.277], [2.159, 4.363, -10.196], [-2.161, 4.317, -9.897], [4.31, 4.347, -8.526], [0.068, 4.401, -8.476], [0.005, 2.177, -6.973], [-0.004, 6.57, -6.926], [-2.185, 2.185, -5.408], [2.185, 2.185, -5.408], [-2.185, 4.37, -3.863], [2.185, 4.37, -3.863], [0.0, 0.0, -2.318], [0.0, 4.37, -2.318], [0.0, 2.185, -0.772], [0.0, 6.555, -0.772], [2.185, 6.555, 0.772], [2.185, 2.185, 0.772], [-2.185, 4.37, 2.318], [2.185, 4.37, 2.318], [0.0, 0.0, 3.863], [0.0, 4.37, 3.863], [0.0, 2.185, 5.408], [0.0, 6.555, 5.408], [-2.167, 2.194, 6.993], [2.181, 2.139, 6.905], [2.311, 4.282, 8.432], [-2.065, 4.424, 8.578], [0.088, 8.644, 10.15], [0.267, 4.404, 10.189], [-1.217, 2.173, 10.99], [-1.052, 6.585, 11.968], [4.074, 4.614, 12.518], [1.382, 5.132, 12.549], [-2.405, 4.01, 12.843], [0.71, 2.386, 12.933], [-1.409, 2.02, 13.968], [0.358, 6.951, 14.04], [2.294, 3.632, 14.152], [-0.322, 4.409, 14.147], [4.1, 4.588, 15.35], [-1.334, 6.15, 15.569], [-2.144, 3.621, 15.587], [1.391, 5.383, 15.608], [0.493, 2.707, 15.625], [2.31, 3.623, 17.004], [0.463, 7.142, 17.007], [-3.054, 5.329, 17.131], [-1.238, 1.837, 17.183], [-0.382, 4.474, 17.156], [3.967, 4.435, 18.683], [-1.243, 6.264, 18.636], [-2.161, 3.586, 18.651], [1.367, 5.351, 18.651], [0.544, 2.742, 18.661], [2.242, 3.59, 20.299], [-2.992, 5.342, 20.172], [0.493, 7.084, 20.29], [-0.38, 4.482, 20.128], [-1.254, 1.866, 20.18], [4.012, 4.504, 21.75], [-1.256, 6.173, 21.774], [-2.09, 3.611, 21.764], [1.353, 5.342, 21.769], [0.469, 2.732, 21.766], [2.247, 3.606, 23.222], [-2.993, 5.333, 23.318], [0.49, 7.1, 23.264], [-0.379, 4.471, 23.426], [-1.244, 1.85, 23.316]]}}, {"contact_face": "(100)", "contact_strains_percent": [1.2, 1.2], "area_angstrom2": 76.4, "formula": "Al36Ga41Ni45Sb32", "electron_barrier_eV": 0.97, "hole_barrier_eV": 0.6, "interface_energy_J_per_m2": 0.77, "rough_electron_barriers_at_the_semiconductors_upper_and_lower_faces_from_the_field_in_its_middle_eV": [0.82, 1.12], "k_mesh": [4, 4, 1], "largest_force_eV_per_angstrom": 0.043, "relaxation_settled": true, "thickest_mixed_layer_angstrom": 1.2, "contact_atoms": 86, "contact_atoms_over_3.6_angstrom_from_the_semiconductors": 51, "structure_from_the_learned_potential": {"lattice_angstrom": [[8.74, 0.0, 0.0], [0.0, 8.74, 0.0], [1.73, 3.406, 38.953]], "species": ["Ga", "Ga", "Ga", "Ga", "Ga", "Ga", "Ga", "Ga", "Ga", "Ni", "Ni", "Ni", "Ni", "Ni", "Ni", "Ni", "Ni", "Ni", "Ga", "Ga", "Ga", "Al", "Al", "Ga", "Ga", "Al", "Al", "Ni", "Sb", "Sb", "Sb", "Sb", "Al", "Al", "Al", "Al", "Sb", "Sb", "Sb", "Sb", "Al", "Al", "Al", "Al", "Sb", "Sb", "Sb", "Sb", "Al", "Al", "Al", "Al", "Sb", "Sb", "Sb", "Sb", "Al", "Al", "Al", "Al", "Sb", "Sb", "Sb", "Sb", "Al", "Al", "Al", "Al", "Sb", "Sb", "Sb", "Sb", "Al", "Al", "Al", "Al", "Sb", "Sb", "Sb", "Sb", "Al", "Al", "Al", "Al", "Ni", "Sb", "Sb", "Sb", "Al", "Sb", "Ni", "Al", "Al", "Al", "Ni", "Ni", "Ni", "Ni", "Ni", "Ni", "Ga", "Ga", "Ga", "Ga", "Ga", "Ga", "Ga", "Ga", "Ga", "Ni", "Ni", "Ni", "Ni", "Ni", "Ni", "Ni", "Ni", "Ni", "Ga", "Ga", "Ga", "Ga", "Ga", "Ga", "Ga", "Ga", "Ga", "Ni", "Ni", "Ni", "Ni", "Ni", "Ni", "Ni", "Ni", "Ni", "Ga", "Ga", "Ga", "Ga", "Ga", "Ga", "Ga", "Ga", "Ga", "Ni", "Ni", "Ni", "Ni", "Ni", "Ni", "Ni", "Ni", "Ni"], "cartesian_positions_angstrom": [[8.529, 2.035, -15.323], [8.506, 7.859, -15.309], [5.513, 7.901, -15.301], [8.498, 4.939, -15.288], [5.518, 4.89, -15.266], [2.697, 4.875, -15.255], [2.705, 7.911, -15.257], [5.507, 2.041, -15.261], [2.674, 2.044, -15.199], [7.013, 0.622, -14.027], [6.962, 6.402, -13.993], [7.023, 3.446, -13.948], [1.286, 6.379, -13.929], [1.231, 0.568, -13.847], [4.086, 6.35, -13.82], [1.204, 3.513, -13.8], [4.097, 0.714, -13.646], [4.127, 3.385, -13.58], [8.47, 2.022, -12.556], [5.543, 7.887, -12.553], [8.509, 7.848, -12.543], [8.452, 5.008, -12.525], [5.625, 4.934, -12.5], [2.645, 7.809, -12.415], [2.636, 5.01, -12.396], [5.764, 2.025, -12.241], [2.532, 2.062, -12.129], [7.02, 6.514, -11.329], [6.473, 0.052, -10.085], [2.256, 0.165, -10.058], [2.249, 4.078, -10.002], [6.498, 4.385, -9.986], [0.002, 0.007, -8.604], [0.018, 4.345, -8.553], [4.363, 8.757, -8.464], [4.346, 4.388, -8.433], [4.362, 6.58, -6.929], [4.38, 2.191, -6.919], [0.005, 6.562, -7.018], [-0.0, 2.164, -6.982], [6.555, 2.185, -5.408], [6.555, 6.555, -5.408], [2.185, 2.185, -5.408], [2.185, 6.555, -5.408], [6.555, 4.37, -3.863], [6.555, 0.0, -3.863], [2.185, 4.37, -3.863], [2.185, 0.0, -3.863], [0.0, 0.0, -2.318], [0.0, 4.37, -2.318], [4.37, 0.0, -2.318], [4.37, 4.37, -2.318], [0.0, 2.185, -0.772], [0.0, 6.555, -0.772], [4.37, 2.185, -0.772], [4.37, 6.555, -0.772], [2.185, 6.555, 0.772], [2.185, 2.185, 0.772], [6.555, 6.555, 0.772], [6.555, 2.185, 0.772], [2.185, 0.0, 2.318], [2.185, 4.37, 2.318], [6.555, 0.0, 2.318], [6.555, 4.37, 2.318], [4.37, 4.37, 3.863], [4.37, 0.0, 3.863], [0.0, 4.37, 3.863], [0.0, 0.0, 3.863], [4.37, 6.555, 5.408], [4.37, 2.185, 5.408], [0.0, 6.555, 5.408], [0.0, 2.185, 5.408], [6.56, 2.243, 6.924], [6.523, 6.551, 6.94], [2.18, 2.173, 6.96], [2.216, 6.553, 6.966], [6.42, 0.055, 8.415], [2.201, 0.01, 8.525], [6.639, 4.375, 8.542], [2.22, 4.341, 8.546], [8.612, 8.135, 9.7], [0.075, 5.11, 9.986], [4.446, 4.079, 10.032], [4.377, 8.605, 10.162], [8.706, 6.8, 11.495], [4.45, 5.983, 11.955], [7.507, 2.605, 12.067], [4.174, 2.226, 12.099], [7.039, 8.258, 12.368], [1.679, 8.417, 12.366], [4.446, 8.433, 12.46], [1.404, 5.32, 12.553], [7.231, 5.348, 12.565], [1.442, 2.557, 12.602], [5.987, 1.212, 13.8], [2.879, 4.003, 13.866], [8.709, 1.038, 13.907], [2.981, 6.701, 13.938], [8.673, 6.913, 13.966], [5.831, 6.81, 13.977], [4.336, 8.476, 15.037], [4.411, 2.561, 15.162], [7.333, 2.622, 15.189], [1.484, 2.488, 15.217], [1.524, 8.368, 15.246], [7.305, 5.369, 15.262], [4.44, 5.32, 15.27], [1.409, 5.391, 15.272], [7.235, 8.373, 15.269], [5.777, 1.12, 16.586], [2.902, 3.911, 16.62], [2.978, 6.934, 16.625], [5.786, 6.896, 16.639], [0.037, 1.086, 16.646], [0.017, 6.906, 16.66], [2.964, 1.061, 16.68], [-0.005, 3.948, 16.722], [5.896, 3.948, 16.723], [1.477, 2.502, 18.072], [1.484, 8.355, 18.048], [1.492, 5.442, 18.031], [7.304, 2.476, 18.078], [7.282, 8.373, 18.011], [7.303, 5.464, 18.06], [4.383, 2.525, 18.065], [4.398, 8.367, 18.03], [4.369, 5.419, 18.032], [0.014, 1.036, 19.482], [0.026, 6.92, 19.446], [0.029, 3.98, 19.476], [5.845, 1.051, 19.472], [5.836, 6.913, 19.42], [5.846, 3.978, 19.449], [2.932, 1.057, 19.484], [2.928, 6.896, 19.44], [2.917, 3.981, 19.46], [1.479, 2.515, 20.88], [1.485, 8.343, 20.884], [1.482, 5.449, 20.86], [7.289, 2.516, 20.866], [7.285, 8.341, 20.867], [7.299, 5.45, 20.837], [4.398, 2.521, 20.861], [4.394, 8.344, 20.857], [4.384, 5.444, 20.832], [-0.01, 1.054, 22.27], [-0.004, 6.887, 22.258], [-0.001, 3.995, 22.224], [5.827, 1.054, 22.307], [5.824, 6.863, 22.244], [5.823, 4.02, 22.233], [2.971, 1.062, 22.269], [2.971, 6.886, 22.27], [2.972, 3.99, 22.26]]}, "structure_relaxed_in_r2scan": {"lattice_angstrom": [[8.74, 0.0, 0.0], [0.0, 8.74, 0.0], [1.738, 3.407, 39.014]], "species": ["Ga", "Ga", "Ga", "Ga", "Ga", "Ga", "Ga", "Ga", "Ga", "Ni", "Ni", "Ni", "Ni", "Ni", "Ni", "Ni", "Ni", "Ni", "Ga", "Ga", "Ga", "Al", "Al", "Ga", "Ga", "Al", "Al", "Ni", "Sb", "Sb", "Sb", "Sb", "Al", "Al", "Al", "Al", "Sb", "Sb", "Sb", "Sb", "Al", "Al", "Al", "Al", "Sb", "Sb", "Sb", "Sb", "Al", "Al", "Al", "Al", "Sb", "Sb", "Sb", "Sb", "Al", "Al", "Al", "Al", "Sb", "Sb", "Sb", "Sb", "Al", "Al", "Al", "Al", "Sb", "Sb", "Sb", "Sb", "Al", "Al", "Al", "Al", "Sb", "Sb", "Sb", "Sb", "Al", "Al", "Al", "Al", "Ni", "Sb", "Sb", "Sb", "Al", "Sb", "Ni", "Al", "Al", "Al", "Ni", "Ni", "Ni", "Ni", "Ni", "Ni", "Ga", "Ga", "Ga", "Ga", "Ga", "Ga", "Ga", "Ga", "Ga", "Ni", "Ni", "Ni", "Ni", "Ni", "Ni", "Ni", "Ni", "Ni", "Ga", "Ga", "Ga", "Ga", "Ga", "Ga", "Ga", "Ga", "Ga", "Ni", "Ni", "Ni", "Ni", "Ni", "Ni", "Ni", "Ni", "Ni", "Ga", "Ga", "Ga", "Ga", "Ga", "Ga", "Ga", "Ga", "Ga", "Ni", "Ni", "Ni", "Ni", "Ni", "Ni", "Ni", "Ni", "Ni"], "cartesian_positions_angstrom": [[8.526, 2.032, -15.34], [8.491, 7.858, -15.326], [5.515, 7.911, -15.298], [8.494, 4.933, -15.305], [5.525, 4.867, -15.274], [2.669, 4.849, -15.258], [2.696, 7.924, -15.25], [5.508, 2.043, -15.247], [2.648, 2.043, -15.196], [7.008, 0.624, -14.013], [6.946, 6.385, -14.012], [7.027, 3.447, -13.939], [1.286, 6.379, -13.958], [1.227, 0.569, -13.828], [4.078, 6.318, -13.858], [1.205, 3.5, -13.767], [4.072, 0.733, -13.65], [4.096, 3.379, -13.594], [8.462, 2.015, -12.576], [5.51, 7.872, -12.573], [8.496, 7.815, -12.58], [8.444, 5.031, -12.562], [5.604, 4.924, -12.508], [2.658, 7.79, -12.438], [2.632, 5.016, -12.407], [5.742, 2.023, -12.25], [2.546, 2.063, -12.098], [6.984, 6.516, -11.318], [6.49, 0.07, -10.105], [2.284, 0.098, -10.067], [2.283, 4.136, -9.996], [6.508, 4.347, -9.995], [0.017, 0.002, -8.606], [0.038, 4.36, -8.562], [4.392, 8.751, -8.457], [4.381, 4.41, -8.415], [4.366, 6.588, -6.905], [4.374, 2.196, -6.918], [0.001, 6.562, -7.008], [0.004, 2.171, -6.985], [6.555, 2.185, -5.408], [6.555, 6.555, -5.408], [2.185, 2.185, -5.408], [2.185, 6.555, -5.408], [6.555, 4.37, -3.863], [6.555, 0.0, -3.863], [2.185, 4.37, -3.863], [2.185, 0.0, -3.863], [0.0, 0.0, -2.318], [0.0, 4.37, -2.318], [4.37, 0.0, -2.318], [4.37, 4.37, -2.318], [0.0, 2.185, -0.772], [0.0, 6.555, -0.772], [4.37, 2.185, -0.772], [4.37, 6.555, -0.772], [2.185, 6.555, 0.772], [2.185, 2.185, 0.772], [6.555, 6.555, 0.772], [6.555, 2.185, 0.772], [2.185, 0.0, 2.318], [2.185, 4.37, 2.318], [6.555, 0.0, 2.318], [6.555, 4.37, 2.318], [4.37, 4.37, 3.863], [4.37, 0.0, 3.863], [0.0, 4.37, 3.863], [0.0, 0.0, 3.863], [4.37, 6.555, 5.408], [4.37, 2.185, 5.408], [0.0, 6.555, 5.408], [0.0, 2.185, 5.408], [6.559, 2.237, 6.918], [6.527, 6.546, 6.944], [2.185, 2.182, 6.945], [2.214, 6.537, 6.969], [6.415, 0.052, 8.415], [2.182, 0.012, 8.501], [6.658, 4.367, 8.535], [2.22, 4.329, 8.549], [8.607, 8.189, 9.752], [0.085, 5.06, 10.048], [4.46, 4.087, 10.035], [4.35, 8.596, 10.148], [8.706, 6.801, 11.493], [4.461, 6.049, 11.908], [7.489, 2.6, 12.052], [4.178, 2.249, 12.098], [7.035, 8.248, 12.379], [1.691, 8.413, 12.37], [4.428, 8.474, 12.453], [1.449, 5.364, 12.556], [7.22, 5.365, 12.573], [1.422, 2.56, 12.604], [5.995, 1.221, 13.793], [2.859, 3.97, 13.893], [8.713, 0.998, 13.896], [3.013, 6.717, 13.931], [8.698, 6.949, 13.96], [5.794, 6.81, 13.976], [4.341, 8.492, 15.045], [4.408, 2.558, 15.185], [7.343, 2.619, 15.184], [1.468, 2.487, 15.223], [1.528, 8.361, 15.262], [7.309, 5.386, 15.256], [4.434, 5.307, 15.272], [1.41, 5.397, 15.272], [7.23, 8.363, 15.272], [5.796, 1.126, 16.569], [2.892, 3.912, 16.633], [3.009, 6.93, 16.627], [5.777, 6.898, 16.632], [0.023, 1.086, 16.64], [0.009, 6.908, 16.64], [2.965, 1.059, 16.662], [-0.017, 3.956, 16.705], [5.915, 3.938, 16.693], [1.47, 2.498, 18.076], [1.476, 8.359, 18.048], [1.486, 5.444, 18.034], [7.3, 2.469, 18.088], [7.28, 8.372, 18.033], [7.296, 5.47, 18.066], [4.394, 2.526, 18.073], [4.412, 8.385, 18.031], [4.382, 5.402, 18.049], [0.012, 1.034, 19.494], [0.031, 6.914, 19.445], [0.016, 3.983, 19.468], [5.838, 1.048, 19.5], [5.828, 6.922, 19.422], [5.871, 3.975, 19.461], [2.946, 1.049, 19.484], [2.938, 6.914, 19.417], [2.911, 3.972, 19.441], [1.476, 2.514, 20.902], [1.484, 8.348, 20.91], [1.488, 5.443, 20.865], [7.282, 2.517, 20.903], [7.283, 8.336, 20.898], [7.294, 5.454, 20.866], [4.409, 2.53, 20.889], [4.401, 8.341, 20.894], [4.384, 5.434, 20.858], [-0.031, 1.059, 22.324], [0.006, 6.873, 22.3], [-0.003, 4.0, 22.274], [5.825, 1.05, 22.413], [5.82, 6.85, 22.315], [5.825, 4.035, 22.323], [2.999, 1.072, 22.32], [2.966, 6.884, 22.301], [2.976, 3.981, 22.303]]}}], "notes_on_the_results": {"notes": ["the search could add or remove atoms at the chemical potentials given, as if from a reservoir, and the interface energy includes what that gained; had the two crystals been their only source, with pure elements left over, the same cells would give 1.10 J/m², or less if those elements reacted in turn"]}, "run_times": ["structure search with the learned potential PET-MAD, 2 runs (85 to 154 atoms): 416 to 997 s each on 16 vCPUs (AMD EPYC).", "r²SCAN relaxation in our DFT code, 2 runs (85 to 154 atoms): 99 to 258 s each on 16 vCPUs (AMD EPYC).", "r²SCAN single point in our DFT code (85 atoms): 235 s on 16 vCPUs (AMD EPYC).", "r²SCAN single point in our DFT code (154 atoms): 225 s on 60 vCPUs (Intel Xeon)."]}